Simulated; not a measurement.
{"material": "amorphous Nb₂O₅", "defect": "H in place of O", "method": "These results are calculated by density functional theory, in the hybrid HSE06 unless a key names another functional. The film is modelled by 6 periodic cells, with no surface, which were chosen from 8 for a low energy and a wide gap. First the learned potential PET-MAD-S 1.6 quenched them from the melt at about 60 K/ps, with springs to keep hot anions from pairing. r²SCAN then aged each by keeping whichever of over 100 local disturbances lowered it, and r²SCAN+rVV10 relaxed it to zero stress. Plain r²SCAN then relaxed its atoms once more. Each site is a random O atom of a cell. The film only relaxes about the defect, and isn't melted or annealed with it, so an impurity that was there during growth may be bonded otherwise. Our plane-wave PAW DFT code relaxed each charge at fixed volume and spin, first in r²SCAN (500 eV) from distorted starts and from the neighbouring charges' structures, and then in HSE06 (450 eV) from the best of those, at Γ. Spin–orbit coupling and zero-point motion are left out. Charged cells have Kumagai and Oba's correction, and vertical levels that of Gake et al., both in our own code, with the film's dielectric constants from perturbation theory in r²SCAN, at Γ in one to three of its cells.", "known_error": "In our tests, mostly on vacancies, H and main-group guests in oxides and nitrides, a site's thermodynamic level in HSE06 moved by 0.05 eV in VASP at the same structures (root mean square), by 0.2 in a cell four times as large, and by 0.2 with 60% more starts, which moved a mean of six sites by 0.1. Most hardly moved, and a few by 1 eV or more. Those starts moved HSE06's vertical levels by 0.4 eV, and formation energies in both HSE06 and r²SCAN by 0.2, apart from two sites in Si₃N₄. Where we compared them, HSE06's gaps of such cells lay from about 1.5 eV under measured ones (SiO₂ and AlN) to about 1 over (Nb₂O₅), so whether a level near an edge is in a real film's gap isn't settled.", "check_against_measurements": "In HSE06, eleven vertical levels in amorphous oxides were 0.9 eV from measured absorption, photoemission and detrapping energies (root mean square), which misses our bar of 0.6, though an absorption also has the attraction that these leave out. The error in a change was 1.2 eV, against 2.1 for predicting none. HSE06's thermodynamic levels in two silicate glasses failed against redox potentials in melts: under 80% of pairs were in order, and changes were worse than predicting none. A melt compensates each charge and these cells don't, and the errors follow the defect's charge, by about 1 eV for each unit.", "warnings": ["Some of these results are doubtful; see the notes after them."], "definitions": "A level is the Fermi level at which two relaxed charges are equal in energy, whatever barrier lies between them. A vertical level keeps the atoms of its first charge, and has no attraction between electron and hole. Each method's edges are its own highest filled and lowest empty levels of the same cell with nothing added. They can be tail states, and they and the film's own traps can lie on the miscoordinated atoms that a fast quench leaves. U is the level at which a charge gains an electron less that at which it loses one. It is given only at sites where every carrier is on or beside the defect, so its mean needn't be the difference of the mean levels. A carrier counts as spread if under about half of it lies in a sphere of 15 atoms' volume. So small a cell can't hold a shallow, hydrogen-like state. A state with no unpaired electron is spin-restricted. Each method has its own state of each charge, which is the lowest that it found, except that one with a spread carrier has to be 0.7 eV lower to count, and one with a carrier trapped elsewhere 0.5 eV. Charges that weren't tried can be lower, as the film itself can trap further carriers. A bond is any contact within 0.45 Å of the covalent radii's sum that no third atom bridges at over 80°. Formation energies have the Fermi level at the method's own valence edge, and exchange atoms with H₂ molecules and O₂ molecules. They leave out what the glass itself gained, where undoing the defect shows a gain. An atom's spin or share is that in its Voronoi cell.", "charges_tried": ["+1", "0", "−1"], "site": "5 of 6", "place_angstrom": [2.55, 4.09, 1.18], "bonds_of_the_O_that_was_there_in_r2scan": "Nb at 1.89, Nb at 2.12, Nb at 2.25 Å", "the_host_cells_atoms_by_number_of_bonds_in_r2scan": {"Nb": {"4": 1, "5": 11, "6": 17, "7": 1}, "O": {"1": 2, "2": 53, "3": 20}}, "structure_before_relaxing_made_from_the_r2scan_host": {"lattice_angstrom": [[11.765, 0.346, 0.463], [0.338, 11.772, 0.193], [0.458, 0.195, 11.737]], "positions_angstrom": {"Nb1": [0.79, 10.2, 6.24], "Nb2": [12.47, 1.19, 11.89], "Nb3": [1.49, 6.69, 4.78], "Nb4": [5.29, 5.58, -1.07], "Nb5": [4.36, 4.09, 1.73], "Nb6": [7.55, 4.98, 6.65], "Nb7": [2.2, 2.2, 2.09], "Nb8": [11.24, 4.15, 4.34], "Nb9": [8.35, 6.76, 0.3], "Nb10": [4.8, 3.25, 8.21], "Nb11": [9.08, 1.04, 11.5], "Nb12": [4.01, 11.77, 6.88], "Nb13": [5.08, 6.5, 4.51], "Nb14": [8.34, 4.84, 3.07], "Nb15": [8.82, 11.55, 6.56], "Nb16": [6.08, 11.18, 3.95], "Nb17": [5.52, 1.91, 11.16], "Nb18": [8.27, 1.8, 3.25], "Nb19": [3.33, 7.57, 1.54], "Nb20": [2.2, 5.88, 8.24], "Nb21": [0.61, 7.03, 11.44], "Nb22": [7.99, 2.19, 8.16], "Nb23": [2.38, 4.13, 10.76], "Nb24": [0.87, 10.51, 2.73], "Nb25": [4.65, 8.54, 8.69], "Nb26": [7.08, 8.17, 2.81], "Nb27": [10.36, 7.91, 3.52], "Nb28": [7.58, 8.54, 6.24], "Nb29": [1.49, 10.06, 9.87], "Nb30": [3.66, 10.77, 0.98], "O31": [5.0, 7.68, 2.79], "O32": [10.03, 5.67, 3.71], "O33": [2.4, 11.08, 11.59], "O34": [6.15, 8.44, 7.46], "O35": [8.79, 1.87, 9.79], "O36": [7.27, 10.56, 5.39], "O37": [6.18, 8.22, 4.78], "O38": [1.01, 4.97, 4.19], "O39": [5.41, 7.64, 10.11], "O40": [1.24, 6.86, 9.46], "O41": [8.56, 4.01, 7.96], "O42": [12.62, 10.05, 8.58], "O43": [7.14, 1.39, 11.82], "O44": [10.91, 3.61, 5.91], "O45": [2.01, 7.26, 0.27], "O46": [4.13, 2.13, 1.07], "O47": [5.83, 4.9, 9.09], "O48": [11.71, 11.99, 1.97], "O49": [2.35, 9.48, 2.19], "O50": [8.15, 4.3, 5.12], "O51": [5.01, 11.99, 11.35], "O52": [-0.39, 7.15, 4.54], "O53": [7.17, 3.37, 2.74], "O54": [10.77, 10.81, 6.53], "O55": [2.12, 0.3, 1.94], "O56": [8.61, 5.14, 1.19], "O57": [8.76, 0.69, 4.69], "O58": [9.37, 1.28, 7.24], "O59": [3.56, 5.47, 10.35], "O60": [3.63, 4.52, 7.63], "O61": [12.64, 12.24, 10.32], "O62": [10.8, 1.99, 11.67], "O63": [3.57, 7.28, 7.94], "O64": [3.97, 2.9, 10.03], "O65": [6.37, 3.26, 7.07], "O66": [7.06, 0.58, 7.3], "O67": [3.44, 6.8, 5.23], "O68": [3.22, 9.37, 9.68], "O69": [2.2, 11.53, 6.79], "O70": [5.84, 5.68, 6.0], "O71": [1.29, 6.07, 6.66], "O72": [4.59, 11.41, 5.15], "O73": [4.83, 11.02, 2.43], "O74": [0.92, 5.17, 11.52], "O75": [8.89, 7.62, 2.11], "O76": [12.29, 9.37, 11.46], "O77": [0.57, 2.5, 2.91], "O78": [7.6, 6.19, 10.76], "O79": [6.26, 2.19, 9.37], "O80": [4.62, 9.24, 12.29], "O81": [9.64, 3.17, 3.31], "O82": [1.54, 4.19, 9.13], "O83": [4.03, 1.69, 7.37], "O84": [4.74, 5.02, 3.33], "O85": [11.38, 7.35, 1.97], "O86": [6.39, 1.06, 3.55], "O87": [2.25, 7.05, 3.0], "O88": [1.86, 2.34, 11.74], "O89": [3.43, 2.86, 3.23], "O90": [4.37, 5.96, 0.87], "O91": [8.67, 0.84, 1.8], "O92": [1.03, 11.16, 4.41], "O93": [6.87, 7.86, 0.9], "O94": [7.15, 10.0, 2.79], "O95": [8.67, 8.35, 4.41], "O96": [5.46, 3.9, 0.05], "O97": [7.09, 6.17, 3.48], "O98": [10.44, 7.38, 11.3], "O99": [9.7, 11.16, 11.33], "O100": [4.34, -1.3, 7.75], "O101": [11.19, 9.64, 3.36], "O102": [1.41, 8.65, 5.49], "O103": [8.65, 9.69, 7.24], "O104": [8.22, 6.78, 6.69], "H105": [2.55, 4.09, 1.18]}}, "gap_in_hse06_ev": 4.34, "gap_in_r2scan_ev": 3.25, "levels": [{"charges": "+1/0", "above_valence_edge_in_hse06_ev": 3.73, "below_conduction_edge_in_hse06_ev": 0.6, "above_valence_edge_in_r2scan_ev": 2.99, "notes_on_hse06": ["Here the spin changes on the atoms beside the H, and hardly on the H itself."]}, {"charges": "0/−1", "above_valence_edge_in_hse06_ev": 3.9, "below_conduction_edge_in_hse06_ev": 0.43, "above_valence_edge_in_r2scan_ev": 3.15, "notes_on_hse06": ["Here the spin changes on the atoms beside the H, and hardly on the H itself."]}], "vertical_levels": [{"from_charge": "0", "to_charge": "+1", "above_valence_edge_in_hse06_ev": 2.63, "below_conduction_edge_in_hse06_ev": 1.71}, {"from_charge": "−1", "to_charge": "0", "above_valence_edge_in_hse06_ev": 2.76, "below_conduction_edge_in_hse06_ev": 1.58}], "u_by_charge_in_hse06_ev": {"0": 0.17}, "gained_by_the_glass_itself_in_hse06_ev": 0.21, "gained_by_the_glass_itself_in_r2scan_ev": 0.31, "states_in_hse06": [{"charge": "+1", "unpaired_electrons": 0, "lowest_of_the_charges_tried_at_fermi_levels": "below 3.73 eV", "formation_energy_in_hse06_ev": 0.35, "formation_energy_in_r2scan_ev": 1.3, "correction_included_in_hse06_ev": 0.01, "bonds_of_the_added_H": "Nb at 1.76 Å", "other_minima": [{"uncorrected_energy_over_this_in_hse06_ev": 0.07, "unpaired_electrons": 0}], "unpaired_electrons_tried_in_either_method": [0], "starts": {"HSE06": 2, "r²SCAN": 12}, "largest_force_ev_per_angstrom": 0.028, "relaxed_positions_of_atoms_that_moved_over_0.15_angstrom": {"Nb4": [5.19, 5.75, -1.25], "Nb5": [4.33, 4.37, 1.63], "Nb7": [2.48, 1.69, 3.11], "Nb9": [8.34, 6.59, 0.34], "Nb12": [3.86, 11.92, 6.6], "Nb14": [8.38, 4.79, 3.2], "Nb17": [5.6, 2.07, 11.01], "Nb18": [8.4, 1.71, 3.31], "Nb19": [3.26, 7.73, 1.6], "Nb24": [0.73, 10.47, 2.67], "Nb25": [4.58, 8.74, 8.52], "Nb29": [1.62, 10.07, 9.95], "O34": [6.11, 8.73, 7.39], "O35": [8.81, 1.66, 9.65], "O36": [7.46, 10.49, 5.35], "O39": [5.48, 7.67, 9.86], "O42": [12.87, 10.09, 8.63], "O44": [11.02, 3.76, 6.03], "O46": [3.75, 2.58, 2.04], "O50": [8.25, 4.46, 5.25], "O51": [4.88, 12.36, 11.65], "O53": [7.29, 3.29, 2.98], "O54": [10.8, 10.91, 6.8], "O55": [2.02, 0.21, 2.1], "O56": [8.6, 5.02, 1.29], "O57": [8.94, 0.48, 4.58], "O58": [9.29, 1.48, 6.92], "O63": [3.53, 7.43, 7.88], "O66": [7.2, 0.39, 7.37], "O68": [3.36, 9.4, 9.86], "O69": [2.05, 11.67, 6.6], "O72": [4.81, 10.98, 5.26], "O73": [4.8, 11.27, 2.54], "O74": [1.09, 5.19, 11.56], "O77": [0.89, 2.58, 3.21], "O78": [7.5, 6.04, 10.88], "O80": [4.71, 9.4, 12.4], "O81": [9.76, 3.12, 3.46], "O84": [4.54, 4.97, 3.33], "O86": [6.53, 0.98, 3.71], "O88": [1.82, 2.4, 11.5], "O89": [3.15, 1.4, 4.73], "O90": [4.39, 6.07, 0.72], "O92": [0.81, 11.05, 4.35], "O94": [7.04, 9.87, 2.78], "O96": [5.24, 3.72, 0.05], "O98": [10.44, 7.21, 11.36], "O100": [3.91, -1.21, 7.61], "O101": [11.08, 9.58, 3.22], "O103": [8.76, 9.58, 7.2], "O104": [8.04, 6.81, 6.87], "H105": [2.64, 4.46, 1.13]}}, {"charge": "0", "unpaired_electrons": 1, "carriers": "on or beside the defect", "lowest_of_the_charges_tried_at_fermi_levels": "above 3.73 eV and below 3.90 eV", "formation_energy_in_hse06_ev": 4.08, "formation_energy_in_r2scan_ev": 4.29, "bonds_of_the_added_H": "Nb at 1.80, Nb at 2.24 Å", "atoms_with_most_spin": [{"atom": "Nb5", "spin": 0.7, "from_the_added_atom_angstrom": 1.8, "bonds": "H at 1.80, O at 1.84, O at 2.00, O at 2.00, O at 2.08 Å"}], "other_minima": [{"uncorrected_energy_over_this_in_hse06_ev": 0.24, "unpaired_electrons": 1, "carriers": "some trapped elsewhere in the film"}], "unpaired_electrons_tried_in_either_method": [1], "starts": {"HSE06": 3, "r²SCAN": 18}, "largest_force_ev_per_angstrom": 0.038, "relaxed_positions_of_atoms_that_moved_over_0.15_angstrom": {"Nb4": [5.13, 5.75, -1.22], "Nb5": [4.18, 4.39, 1.7], "Nb7": [2.64, 1.4, 3.04], "Nb8": [11.46, 3.97, 4.33], "Nb9": [8.34, 6.48, 0.32], "Nb11": [9.15, 1.17, 11.54], "Nb12": [3.88, 11.92, 6.63], "Nb14": [8.49, 4.92, 3.1], "Nb17": [5.63, 2.16, 11.07], "Nb24": [0.72, 10.37, 2.66], "Nb25": [4.54, 8.72, 8.54], "Nb26": [7.03, 7.96, 2.82], "Nb27": [10.34, 7.71, 3.57], "O32": [10.25, 5.58, 3.72], "O33": [2.56, 11.07, 11.46], "O34": [6.14, 8.75, 7.43], "O36": [7.44, 10.55, 5.31], "O37": [6.19, 8.06, 4.85], "O39": [5.47, 7.69, 9.87], "O42": [12.79, 10.11, 8.53], "O43": [7.2, 1.7, 11.83], "O44": [11.15, 3.52, 5.91], "O46": [3.74, 2.48, 2.08], "O48": [11.58, 11.67, 1.81], "O50": [8.33, 4.5, 5.19], "O51": [5.01, 12.36, 11.73], "O53": [7.29, 3.42, 2.99], "O55": [1.76, 0.27, 1.67], "O56": [8.61, 4.82, 1.17], "O66": [7.19, 0.5, 7.36], "O68": [3.23, 9.25, 9.81], "O69": [2.07, 11.69, 6.65], "O72": [4.81, 10.87, 5.34], "O73": [4.38, 11.46, 2.72], "O75": [8.81, 6.99, 2.29], "O77": [1.06, 2.42, 3.19], "O78": [7.48, 6.04, 10.88], "O80": [4.74, 9.39, 12.46], "O81": [9.78, 3.16, 3.37], "O84": [4.46, 4.95, 3.43], "O88": [1.85, 2.38, 11.45], "O89": [3.26, 1.3, 4.74], "O90": [4.41, 6.18, 0.67], "O93": [7.07, 7.82, 0.93], "O94": [6.78, 9.83, 2.77], "O96": [5.12, 3.81, 0.04], "O97": [6.96, 6.0, 3.49], "O98": [10.4, 7.16, 11.33], "O99": [9.61, 11.29, 11.4], "O100": [3.91, -1.23, 7.67], "O101": [11.12, 9.49, 3.42], "O104": [8.08, 6.84, 6.8], "H105": [2.52, 4.36, 1.01]}}, {"charge": "−1", "unpaired_electrons": 0, "carriers": "on or beside the defect", "lowest_of_the_charges_tried_at_fermi_levels": "above 3.90 eV", "formation_energy_in_hse06_ev": 7.98, "formation_energy_in_r2scan_ev": 7.44, "correction_included_in_hse06_ev": 0.07, "bonds_of_the_added_H": "Nb at 1.80, Nb at 2.29 Å", "other_minima": [{"uncorrected_energy_over_this_in_hse06_ev": 0.11, "unpaired_electrons": 2, "carriers": "some trapped elsewhere in the film"}], "unpaired_electrons_tried_in_either_method": [0, 2], "starts": {"HSE06": 2, "r²SCAN": 24}, "largest_force_ev_per_angstrom": 0.042, "relaxed_positions_of_atoms_that_moved_over_0.15_angstrom": {"Nb4": [5.11, 5.65, -1.21], "Nb5": [4.19, 4.13, 1.71], "Nb7": [2.72, 1.93, 2.86], "Nb8": [11.45, 4.06, 4.36], "Nb9": [8.32, 6.5, 0.32], "Nb12": [3.92, 11.93, 6.47], "Nb14": [8.53, 4.92, 3.12], "Nb16": [6.25, 11.08, 3.91], "Nb17": [5.49, 2.08, 11.19], "Nb18": [8.38, 1.84, 3.35], "Nb23": [2.29, 4.09, 10.63], "Nb25": [4.57, 8.72, 8.54], "Nb26": [7.09, 7.96, 2.85], "O31": [5.09, 7.55, 2.78], "O32": [10.24, 5.63, 3.77], "O34": [6.15, 8.72, 7.43], "O36": [7.48, 10.51, 5.35], "O37": [6.24, 8.06, 4.82], "O39": [5.39, 7.64, 9.89], "O42": [12.91, 10.2, 8.53], "O44": [11.21, 3.5, 5.93], "O46": [4.23, 2.16, 1.52], "O50": [8.36, 4.46, 5.24], "O51": [4.83, 12.22, 11.52], "O53": [7.34, 3.39, 3.03], "O54": [10.83, 10.88, 6.68], "O56": [8.6, 4.85, 1.19], "O59": [3.51, 5.49, 10.19], "O63": [3.53, 7.41, 7.88], "O66": [7.15, 0.43, 7.39], "O68": [3.35, 9.49, 9.76], "O69": [2.1, 11.75, 6.45], "O70": [5.85, 5.53, 5.97], "O72": [4.81, 10.97, 5.08], "O75": [8.84, 7.06, 2.27], "O76": [12.25, 9.31, 11.27], "O77": [0.97, 2.61, 3.01], "O78": [7.46, 6.04, 10.87], "O81": [9.81, 3.19, 3.38], "O84": [4.53, 4.86, 3.4], "O86": [6.52, 0.98, 3.63], "O88": [1.76, 2.39, 11.45], "O89": [3.35, 1.54, 4.49], "O90": [4.26, 6.04, 0.75], "O92": [0.88, 11.07, 4.29], "O93": [7.03, 7.78, 0.93], "O94": [7.19, 9.8, 2.8], "O96": [5.14, 3.83, -0.08], "O97": [7.02, 5.98, 3.53], "O98": [10.37, 7.19, 11.32], "O99": [9.57, 11.16, 11.49], "O100": [3.94, -1.22, 7.44], "O101": [11.14, 9.58, 3.2], "O104": [8.07, 6.79, 6.85]}}], "notes_on_the_results": {"warnings": ["A later check found that this learned potential's quench tends to leave Nb₂O₅ too open. We haven't tested how that affects the defects."]}}